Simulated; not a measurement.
{"formula": "TbPO4", "space_group": "I4_1/amd", "property": "relaxed structure and ground state", "method": {"name": "rev-vdW-DF2", "program": "VASP 6.6.1", "in_general": "The crystal is relaxed with density functional theory in VASP, a plane-wave PAW code, using rev-vdW-DF2, a nonlocal van der Waals functional, with spin. DFT starts from a learned potential's guess (PET-MAD or PET-OMat) where that lies near the starting structure, and from the starting structure too where the guess goes far. A few collinear magnetic orders are tried wherever a moment survives, and the relaxation keeps the starting symmetry unless such an order lowers it. All this is at 0 K, for perfectly ordered crystals, without zero-point energy, spin–orbit coupling or a Hubbard U. VASP gives the energies, forces and stresses, and our own optimiser moves the atoms and the cell, with the stress corrected for the finite cutoff.", "caveats": ["Holding 4f in the core can leave false steps in formation energy against La and Lu, which keep it in the valence. We haven't measured them in rev-vdW-DF2. A frozen 4f shell overstates the lanthanides' contraction. In our r²SCAN tests against measured cells, insulators' volumes were typically 2% too large with Pr or Nd and 1 to 2% too small with Dy to Tm, against 0.5% too large with Y, La or Lu.", "Our PAW files hold the 4f electrons of Tb in the core, as those of a trivalent ion, so its 4f moments and levels are left out unless a method treats that shell by name."]}, "notes": ["Tb is calculated as trivalent, with its 4f electrons held in the core, so their moment and levels are left out.", "Holding 4f in the core can leave false steps in formation energy against La and Lu, which keep it in the valence. We haven't measured them in rev-vdW-DF2. A frozen 4f shell overstates the lanthanides' contraction. In our r²SCAN tests against measured cells, insulators' volumes were typically 2% too large with Pr or Nd and 1 to 2% too small with Dy to Tm, against 0.5% too large with Y, La or Lu."], "values": {"volume_Å3_per_atom": 12.16, "density_g_per_cm3": 5.78, "formation_energy_eV_per_atom": -3.173, "band_gap_eV": 5.94, "least_direct_gap_eV": 5.94, "magnetic_order_without_4f_moments": "none"}, "structure": {"origin_choice": 2, "cell": {"a": 6.934, "c": 6.07}, "sites": [["Tb", "4a", 0, 0.75, 0.125], ["P", "4b", 0, 0.25, 0.375], ["O", "16h", 0, 0.075, 0.2155]], "relaxed_in": "rev-vdW-DF2", "starting_structure": "a measured one from the Crystallography Open Database", "before_relaxation": {"space_group": "I4_1/amd", "origin_choice": 2, "cell": {"a": 6.931, "c": 6.061}, "sites": [["Tb", "4a", 0, 0.75, 0.125], ["P", "4b", 0, 0.25, 0.375], ["O", "16h", 0, 0.0764, 0.2175]]}}, "measured": ["Measured at an unlisted temperature: a = 6.931 Å and c = 6.061 Å (Ni et al., American Mineralogist 80, 21, 1995; COD 9001655). The relaxed volume is 0.2% larger. In the measured cell, the relaxed fractional coordinates put every atom within 0.02 Å of its measured place."], "notes_on_the_results": {"notes": ["Relaxed TbPO₄: space group I4_1/amd, 12 atoms in the primitive cell, 12.16 Å³ per atom, 5.78 g/cm³", "Neighbours: Tb has 8 O (4 at 2.32 and 4 at 2.40 Å) [distorted TbO₈ triangular dodecahedron]. P has 4 O at 1.55 Å. O has 1 P at 1.55 Å and 2 Tb at 2.32 and 2.40 Å. The shortest Tb–Tb distance is 3.78 Å.", "Formation energy: −3.173 eV per atom, from hcp Tb (space group P6_3/mmc), black P (space group Cmce; measured enthalpies start from red P or else from white P, which lies higher) and O₂ molecules.", "Magnetism: no moments survive from a start with parallel spins. Tb's 4f moment is left out, since its 4f electrons are held in the core.", "Band gap (rev-vdW-DF2): 5.94 eV, direct, at Γ."]}, "run_times": {"this_calculation": ["VASP, rev-vdW-DF2 single point, 2 runs (12 atoms): 27 s (32 k-points, spin-polarised, light settings) and 34 s (5×5×5 k-mesh) on 16 vCPUs.", "The learned potential PET-OMat, finite-difference Hessian to precondition DFT's relaxation (12 atoms): 12 s on 4 vCPUs (Intel Xeon).", "VASP, rev-vdW-DF2 relaxation (12 atoms, 32 k-points, 3 steps): 60 s on 16 vCPUs (Intel Xeon).", "VASP, rev-vdW-DF2 single point with band energies (12 atoms, 4×4×4 k-mesh, bands at 78 k-points): 65 s on 16 vCPUs (AMD EPYC).", "Together these used 50 vCPU-minutes."]}}